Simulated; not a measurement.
{"formula": "C19H16N2O2S", "space_group": "P-1", "property": "refractive index and optical absorption", "method": {"name": "r²SCAN+rVV10 by independent particles, moved to HSE06's gap, without excitons, local fields, phonons or spin–orbit coupling", "program": "dft", "known_error": "In our tests on three crystals of molecules or rare-gas atoms the refractive index was 6 to 9% too high, partly because their relaxed cells are denser than the measured ones."}, "notes": ["Local fields, which are strong in a molecule or a molecular ion, would lower the index most along its bonds, and can halve the birefringence, though they hardly changed a carbonate's.", "The onsets rest on HSE06's gap, which is too narrow in such crystals, and leave out excitons, which lower a real edge and so take back much of that error, or reverse it. In our two tests, that gap lay 0.3 and 0.4 eV above the measured edge of absorption.", "Coordinates of k are in the reciprocal axes of the conventional cell.", "The remaining notes are on the crystal's structure and ground state.", "In a crystal of molecules, the gap in r²SCAN+rVV10 was typically 35 to 45% narrower than by G₀W₀ in our tests."], "values": {"refractive_index_at_long_wavelengths": 1.89, "electronic_permittivity": 3.59, "refractive_index_at_589_nm": 2.0, "refractive_index_at_589_nm_by_polarisation": {"at 26° from a": 1.57, "at 33° from b": 2.09, "at 20° from c": 2.28}, "birefringence_at_long_wavelengths": 0.56, "birefringence_at_589_nm": 0.705, "abbe_number": 8.2, "onset_of_direct_absorption_at_1_per_μm_eV": 2.89, "onset_above_band_gap_eV": 0.03, "onset_of_direct_absorption_at_10_per_μm_eV": 3.07, "direct_absorption_at_589_nm_per_μm": 0, "efficiency_of_an_ideal_solar_cell_0.5_μm_thick_by_direct_absorption_percent": 5.8}, "structure": {"cell": {"a": 7.32, "b": 10.321, "c": 12.069, "alpha": 110.39, "beta": 96.89, "gamma": 112.24}, "sites": [["C", "2i", 0.0149, 0.3681, 0.3073], ["C", "2i", 0.0231, 0.9264, 0.7451], ["C", "2i", 0.0523, 0.1452, 0.1807], ["C", "2i", 0.062, 0.705, 0.6202], ["C", "2i", 0.0713, 0.293, 0.2063], ["C", "2i", 0.0829, 0.8545, 0.6453], ["C", "2i", 0.1602, 0.923, 0.5634], ["C", "2i", 0.1978, 0.297, 0.0345], ["C", "2i", 0.199, 0.7347, 0.2009], ["C", "2i", 0.2314, 0.6872, 0.0856], ["C", "2i", 0.2555, 0.944, 0.4025], ["C", "2i", 0.2854, 0.8927, 0.2809], ["C", "2i", 0.3161, 0.2245, 0.6914], ["C", "2i", 0.3176, 0.0928, 0.4884], ["C", "2i", 0.358, 0.4779, 0.6911], ["C", "2i", 0.3489, 0.7953, 0.0469], ["C", "2i", 0.4044, 0.0003, 0.241], ["C", "2i", 0.4401, 0.3585, 0.6633], ["C", "2i", 0.4366, 0.9522, 0.1258], ["H", "2i", 0.0319, 0.4836, 0.3269], ["H", "2i", 0.0348, 0.04, 0.7656], ["H", "2i", 0.0607, 0.1974, 0.9639], ["H", "2i", 0.0987, 0.0858, 0.1048], ["H", "2i", 0.1101, 0.6484, 0.5438], ["H", "2i", 0.1059, 0.6501, 0.2302], ["H", "2i", 0.1638, 0.5648, 0.025], ["H", "2i", 0.2055, 0.429, 0.6276], ["H", "2i", 0.2641, 0.3814, -0.0015], ["H", "2i", 0.3114, 0.2598, 0.0598], ["H", "2i", 0.3466, 0.5113, 0.7855], ["H", "2i", 0.3716, 0.7569, 0.9561], ["H", "2i", 0.4027, 0.5889, 0.2767], ["H", "2i", 0.4623, 0.5806, 0.6833], ["H", "2i", 0.4769, 0.1232, 0.3012], ["H", "2i", 0.4656, 0.9617, 0.9006], ["O", "2i", 0.1438, 0.3723, 0.1396], ["O", "2i", 0.2794, 0.2437, 0.7889], ["N", "2i", 0.158, 0.8424, 0.4513], ["N", "2i", 0.257, 0.0821, 0.591], ["S", "2i", 0.4463, 0.28, 0.5038]], "relaxed_in": "r²SCAN+rVV10", "starting_structure": "a measured one from the Crystallography Open Database"}, "ground_state": {"method": "r²SCAN+rVV10", "program": "dft", "energy_above_hull_meV_per_atom": 213, "magnetic_order": "none"}, "notes_on_the_results": {"notes": ["Every transition is moved up by 0.71 eV, which makes the least direct gap 2.87 eV, as in HSE06. That is also its band gap, to within 0.02 eV.", "The transition across r²SCAN+rVV10's least direct gap, at the zone-boundary point k = (0.5, −0.5, 0), is forbidden or nearly so: its Kane energy 2|p|²/m is under 0.01 eV. The first transition at that point whose mean Kane energy is 1 eV or more lies 0.90 eV higher.", "Some polarisation reaches 1 per μm at 2.87 eV, and each has done so by 3.77 eV. But they don't all reach it at once until 4.06 eV.", "Up to 10 eV, the mean ε₂, smoothed by 0.1 eV, has peaks of 2.1 at 3.2 eV, 3.7 at 3.9 eV, 2.1 at 4.4 eV and 3.8 at 6.2 eV.", "Sunlight (AM1.5G) offers 2.7 mA/cm² above the band gap of 2.86 eV, of which a film 500 nm thick on a mirror, with no reflection at its front, absorbs 2.5. With only the radiative loss of a perfect absorber with that gap, a film's efficiency would be 5.8%.", "The remaining notes are on the crystal's structure and ground state.", "Its volume ends 8% smaller than in the measured structure from which it began. The calculation leaves out thermal and zero-point expansion."]}, "run_times": {"this_property": ["HSE06 single point with band energies (80 atoms, 12 k-points, bands at 6 k-points): 83 s on 32 vCPUs (Intel Xeon).", "r²SCAN+rVV10 single point with independent-particle optics (80 atoms, 36 k-points, 307 bands, k·p interpolation between the k-points): 1.7 min on 16 vCPUs (Intel Xeon).", "r²SCAN+rVV10 single point with independent-particle optics (80 atoms, 36 k-points, 1 k-point for the optics, 102 empty bands): 35 s on 16 vCPUs (AMD EPYC).", "Together these used 81 vCPU-minutes."]}}